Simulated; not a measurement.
{"formula": "Sc2MnAl", "space_group": "P4/mmm", "property": "plasma frequency and Fermi velocity", "method": {"name": "r²SCAN", "program": "The DFT code and BoltzTraP2 26.3.1", "known_error": "In our tests on 28 metals, its plasma frequencies missed the measured ones by 13% in the median and were mostly too high, most of all in the magnets Fe and FeSn, at 1.7 and 2.6 times the measured."}, "notes": ["BoltzTraP2 interpolated the bands from 252 irreducible k-points. The sums over the Fermi surface are at 300 K, without spin–orbit coupling. The plasma frequency is Drude's, unscreened. All electrons are taken to have one mean free path λ, which isn't calculated. Correlations that make electrons heavier are left out.", "These are the figures of the magnetic order that is given, and can change much with that order.", "The remaining notes are on the crystal's structure and ground state.", "r²SCAN can give a metal moments that are too large, or that the real one lacks, and can choose the wrong order."], "caution": "The crystal's structure or ground state is in some doubt; see the notes after the results.", "values": {"plasma_frequency_eV": 3.87, "rms_fermi_velocity_1e5_m_per_s": 3.93, "resistivity_times_mean_free_path_1e-16_ohm_m2": 14.3, "lowest_plasma_frequency_eV": 3.24, "highest_plasma_frequency_eV": 4.15, "resistivity_times_mean_free_path_along_best_axis_1e-16_ohm_m2": 12.2, "resistivity_times_mean_free_path_along_worst_axis_1e-16_ohm_m2": 22.2, "spin_polarisation_of_current_percent": 22}, "structure": {"cell": {"a": 3.403, "c": 6.692}, "sites": [["Sc", "2g", 0, 0, 0.2442], ["Mn", "1c", 0.5, 0.5, 0], ["Al", "1d", 0.5, 0.5, 0.5]], "relaxed_in": "r²SCAN", "starting_structure": "a calculated one from the Alexandria database"}, "ground_state": {"method": "r²SCAN", "program": "dft", "energy_above_hull_meV_per_atom": 37, "magnetic_order": "ferromagnetic", "kind_of_order_is_decided_in_this_method": false}, "notes_on_the_results": {"notes": ["The plasma frequency is 4.15 eV in the ab plane and 3.24 along c, with a root mean square of 3.87.", "The resistivity times λ is 12.2 × 10⁻¹⁶ Ω m² in the ab plane and 22.2 along c, with a harmonic mean of 14.3.", "The mean plasma frequency is 3.02 eV for the majority spin and 2.42 eV for the minority spin, which add in squares. In these sums the two spins have 0.23 and 0.49 states per eV and atom, with root-mean-square velocities of 5.43 and 2.97 × 10⁵ m/s. With one relaxation time, the current's spin polarisation is 22%, in favour of the majority spin.", "The remaining notes are on the crystal's structure and ground state.", "The magnetic order is undecided, since the lowest states are too close to rank with confidence."]}, "run_times": {"this_property": ["r²SCAN single point with band energies, 3 runs (4 atoms, 2,700 k-points, spin-polarised): from 7 s (bands at 105 k-points) to 15 s (bands at 252 k-points) on 16 vCPUs (Intel Xeon), summing to 35 s.", "BoltzTraP2, band interpolation and Boltzmann transport, 2 runs (4 atoms): 15 s (8 bands, 105 irreducible k-points) and 15 s (10 bands, 252 irreducible k-points) on 4 vCPUs (AMD EPYC).", "Together these used 11 vCPU-minutes."]}}